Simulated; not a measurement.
{"formula": "Tl2Hg3Se4", "space_group": "C2/c", "property": "effective masses", "method": {"name": "r²SCAN+rVV10 without spin–orbit coupling or phonons, as the bare bands' conductivity masses, averaged over each edge's carriers at 300 K", "program": "The DFT code and BoltzTraP2 26.3.1", "known_error": "In our tests against HSE06 with spin–orbit coupling, r²SCAN's mean masses were 8% off for the electrons of 12 semiconductors and 13% off for the holes of nine, which were mostly too light."}, "notes": ["A carrier's mass is the harmonic mean over directions.", "The distance to the next band is the least at one k-point, among the states within 0.1 eV of the edge.", "Spin–orbit coupling on its heavy atoms can change the masses markedly.", "Coordinates of k are in the reciprocal axes of the conventional cell.", "The remaining notes are on the crystal's structure and ground state.", "The gap in r²SCAN+rVV10 is typically 20 to 30% too narrow, by our tests."], "values": {"electron_mass_mₑ": 0.23, "electron_masses_by_direction_mₑ": {"at 17° from the normal to the bc plane": 0.19, "across that direction": 0.25}, "electron_density_of_states_mass_mₑ": 0.22, "effective_density_of_conduction_states_at_300_K_per_cm3": 2.6e+18, "conduction_bottom_at": "Γ", "distance_to_the_next_conduction_band_eV": 0.88, "hole_mass_mₑ": 1.0, "hole_masses_by_direction_mₑ": {"at 12° from the normal to the ab plane": 0.7, "along b": 1.2, "at 12° from a": 1.5}, "hole_density_of_states_mass_mₑ": 3.2, "effective_density_of_valence_states_at_300_K_per_cm3": 1.4e+20, "valence_top_at": "near k = (0.87, 0.32, −0.32)", "distance_to_the_next_valence_band_eV": 0.0}, "structure": {"cell": {"a": 12.01, "b": 6.972, "c": 13.282, "beta": 116.2}, "sites": [["Tl", "8f", 0.1661, 0.0861, 0.0472], ["Hg", "4e", 0, 0.1349, 0.25], ["Hg", "8f", 0.0572, 0.3802, 0.6528], ["Se", "8f", 0.0987, 0.3597, 0.4325], ["Se", "8f", 0.1839, 0.1026, 0.7624]], "relaxed_in": "r²SCAN+rVV10", "starting_structure": "a measured one from the Crystallography Open Database"}, "ground_state": {"method": "r²SCAN+rVV10", "program": "dft", "energy_above_hull_meV_per_atom": 0, "magnetic_order": "none"}, "run_times": {"this_property": ["r²SCAN+rVV10 single point with band energies, 6 runs (18 atoms, 24 k-points): from 13 s (bands at 34 k-points) to 85 s (bands at 320 k-points) on 16 vCPUs (AMD EPYC), summing to 4.9 min.", "r²SCAN+rVV10 single point with band energies (18 atoms, 24 k-points, bands at 1 k-point): 18 s on 4 vCPUs (AMD EPYC).", "BoltzTraP2, band interpolation and Boltzmann transport (18 atoms, 5 bands, 770 irreducible k-points): 24 s on 4 vCPUs (AMD EPYC).", "Together these used 81 vCPU-minutes."]}}